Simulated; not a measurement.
{"material": "P4/nmm ZrSiS(001) on Fm-3m Fe₃Al(100)", "family": "joints between two conductors", "design": {"substrate": "Fe3Al", "film": "ZrSiS", "fit": 1}, "method": "One abrupt interface between two stoichiometric slabs in vacuum, at 0 K, with the film strained to the substrate. Indices are on the axes of each space group's standard setting. Each crystal was relaxed beforehand in r²SCAN+rVV10 in VASP. The learned potential PET-MAD ranked its faces and endings, and with D3 chose the arrangement, and but for magnetic metals and some other magnets set the film's thinning and inner displacements and each slab's far face, which DFT holds as they are. r²SCAN+rVV10 in our DFT code (PAW, 480 eV, dipole correction) relaxed up to 6 Å on each side of the interface, and the same atoms of each slab alone, for up to three pairs of endings. The values are those of the pair with the highest work of separation less the cost of its two cuts, which is the potential's less what the bare slabs gain in DFT.", "check_against_measurements": {"summary": "The works were compared with published values for 30 pairs. The 6 pairs of solid elements, whose values rest on estimated surface energies, were 0.27 J/m² off (root mean square), but the 24 of a metal on a carbide, nitride or boride, mostly measured as liquid drops and then raised by 28% (the median by which the solid metals' calculated surface energies exceed their liquids' measured surface tensions), were 1.3 J/m² too high on average, and their differences hardly beat predicting none (1.15 against 1.26 J/m²). The work functions of 41 faces, nearly all of elements, were 0.31 eV off, and 0.11 eV too low on average. Works between other compounds, and the distance, are unchecked. About a fifth of the library was added after this comparison: most of its magnets, ordered alloys and semimetals, every crystal of over 24 atoms, and those with Pr, Nd or a noble gas.", "properties": {"work of separation": {"bar": "missed, with an error in a change of 1.18 J/m², against a bar of 0.45 and 1.44 for predicting no change", "least_change_taken_as_resolved": "1.45 J/m²"}, "contact potential": {"bar": "missed, with an error in a change of 0.41 eV, against a bar of 0.30 and 0.82 for predicting no change", "least_change_taken_as_resolved": "0.45 eV"}}}, "warnings": ["r²SCAN often makes a magnetic metal's moments too large, as it may Fe₃Al's.", "Nothing tests how far the two crystals would react in time, or whether this interface could be grown. Other faces, endings or oxygen contents can give very different values."], "caution": "Some of these results are doubtful; see the notes after them.", "substrate": {"formula": "Fe3Al", "space_group": "Fm-3m", "lattice_lengths_A": [5.755, 5.755, 5.755], "face": "(100)", "cells_in_the_ending": 1, "outer_planes_before_relaxing": "Fe₂, FeAl at 1.4 Å, Fe₂ at 2.9 Å", "on_the_relaxed_bare_face": "each element's outermost atom lies at a depth of 0.0 Å for Fe and 1.5 Å for Al", "bare_work_function_eV": 4.05}, "film": {"formula": "ZrSiS", "space_group": "P4/nmm", "lattice_lengths_A": [3.544, 3.544, 8.116], "face": "(001)", "cells_in_the_ending": 1, "outer_planes_before_relaxing": "S, Zr at 0.9 Å", "on_the_relaxed_bare_face": "each element's outermost atom lies at a depth of 0.0 Å for S, 0.9 Å for Zr and 3.1 Å for Si", "note": "The lattice lengths are the unstrained crystal's, and the bare levels the strained film's.", "bare_work_function_eV": 4.9}, "fit": "5 cells of ZrSiS(001) on 4 of Fe₃Al(100), with [2-10] along [011], in 66.2 Å² and 124 atoms; the film is strained by +2.7% and +2.7% in the plane and −1.6% along its normal", "values": {"work_of_separation_J_per_m2": 1.89, "shortest_distance_across_A": 2.24, "contact_potential_eV": 0.84}, "standard_errors": {}, "definitions": {"work_of_separation_J_per_m2": "The energy to part the interface into two relaxed slabs, with the film still strained.", "shortest_distance_across_A": "The shortest distance between an atom of the substrate and one of the film.", "contact_potential_eV": "The film's work function less the substrate's, on the bare faces that join."}, "search": ["the learned potential PET-MAD, with D3's dispersion, relaxed 32 placings of 2 pairs of endings, and has a work of separation of 3.03 J/m² for this one", "Fe₃Al ends, before relaxing and in one cell of its face, in Fe₂, FeAl at 1.4 Å, Fe₂ at 2.9 Å", "ZrSiS ends, before relaxing and in one cell of its face, in S, Zr at 0.9 Å", "the potential has no spin, and was given Cr in place of Fe", "in the search, magnetic Fe₃Al kept its bulk's structure throughout"], "other_endings": ["in the same DFT with Fe₃Al ending in FeAl, Fe₂ at 1.4 Å, FeAl at 2.9 Å, which ranks 0.71 J/m² behind: contact potential +1.05 eV and work of separation 1.15 J/m², with a bare work function of 3.85 eV for Fe₃Al and S–Fe nearest across (its joined cell's furthest atom, of Fe, moved 0.23 Å)"], "bonding": "shortest distance across 2.24 Å (S–Fe, the film's atom first); contacts within 1.17 times their covalent radii and 0.7 Å of both atoms' shortest: S–Fe 18.1 per nm² at 2.24–2.68 Å, Zr–Fe 6.0 per nm² at 2.98 Å", "magnetism": ["bulk Fe₃Al is ferromagnetic, with 2.6 µB on Fe and 7.3 µB for each formula unit, which came lowest from 10 collinear starts in VASP's r²SCAN before it was relaxed, by 131 meV for each magnetic atom; longer and non-collinear orders weren't tried, and the real crystal's may differ", "in our DFT code's spheres, which differ from VASP's, its magnetic atoms nearest the interface have 2.8 to 2.9 µB on Fe, against 3.1 µB on Fe at the bare face; inside the slab they have 2.6 µB on Fe", "with spins started as in the bulk, the joined cell has 122.3 µB, and its parts 125.0"], "moments_of_the_structures_atoms_bohr_magnetons": [3.01, -0.1, 2.55, 2.54, 2.62, -0.11, 2.65, 2.65, 2.65, -0.12, 2.62, 2.65, 2.69, -0.11, 2.78, 2.93, 3.01, -0.1, 2.55, 2.55, 2.62, -0.11, 2.65, 2.65, 2.65, -0.11, 2.62, 2.62, 2.78, -0.11, 2.93, 2.93, 3.01, -0.09, 2.54, 2.54, 2.62, -0.11, 2.65, 2.65, 2.65, -0.1, 2.65, 2.64, 2.79, -0.11, 2.78, 2.78, 3.01, -0.1, 2.54, 2.55, 2.62, -0.11, 2.65, 2.65, 2.65, -0.12, 2.65, 2.62, 2.69, -0.11, 2.93, 2.78, -0.0, -0.0, -0.0, -0.0, -0.0, -0.0, -0.0, -0.0, 0.0, 0.01, -0.09, 0.02, -0.0, -0.0, -0.0, -0.0, -0.0, -0.0, -0.0, -0.0, 0.01, 0.01, -0.05, 0.02, -0.0, -0.0, -0.0, -0.0, -0.0, -0.0, -0.0, -0.0, 0.0, 0.0, -0.09, 0.02, -0.0, -0.0, -0.0, -0.0, -0.0, -0.0, -0.0, -0.0, 0.01, 0.0, -0.09, 0.02, -0.0, -0.0, -0.0, -0.0, -0.0, -0.0, -0.0, 0.0, 0.0, 0.0, -0.09, 0.07], "structure": {"cell_A": [[8.138, 0.0, 0.0], [0.0, 8.138, 0.0], [0.0, 0.0, 40.32]], "symbols": "Fe Al Fe Fe Fe Al Fe Fe Fe Al Fe Fe Fe Al Fe Fe Fe Al Fe Fe Fe Al Fe Fe Fe Al Fe Fe Fe Al Fe Fe Fe Al Fe Fe Fe Al Fe Fe Fe Al Fe Fe Fe Al Fe Fe Fe Al Fe Fe Fe Al Fe Fe Fe Al Fe Fe Fe Al Fe Fe S Zr Si Si Zr S S Zr Si Si Zr S S Zr Si Si Zr S S Zr Si Si Zr S S Zr Si Si Zr S S Zr Si Si Zr S S Zr Si Si Zr S S Zr Si Si Zr S S Zr Si Si Zr S S Zr Si Si Zr S", "substrate_atoms": 64, "positions_from_the_learned_potential_A": [[0.0, 0.0, 7.21], [2.03, 2.03, 7.21], [2.03, -0.0, 8.64], [-0.0, 2.03, 8.64], [2.03, 2.03, 10.08], [0.0, -0.0, 10.08], [-0.0, 2.03, 11.52], [2.03, -0.0, 11.52], [0.0, 0.0, 12.96], [2.03, 2.03, 12.96], [2.03, -0.0, 14.4], [0.0, 2.03, 14.4], [2.03, 2.03, 15.84], [0.0, 0.0, 15.84], [-0.0, 2.03, 17.28], [2.03, -0.0, 17.28], [-0.0, 4.07, 7.21], [2.03, 6.1, 7.21], [2.03, 4.07, 8.64], [-0.0, 6.1, 8.64], [2.03, 6.1, 10.08], [0.0, 4.07, 10.08], [-0.0, 6.1, 11.52], [2.03, 4.07, 11.52], [-0.0, 4.07, 12.96], [2.03, 6.1, 12.96], [2.03, 4.07, 14.4], [0.0, 6.1, 14.4], [2.03, 6.1, 15.84], [-0.0, 4.07, 15.84], [-0.0, 6.1, 17.28], [2.03, 4.07, 17.28], [4.07, -0.0, 7.21], [6.1, 2.03, 7.21], [6.1, -0.0, 8.64], [4.07, 2.03, 8.64], [6.1, 2.03, 10.08], [4.07, -0.0, 10.08], [4.07, 2.03, 11.52], [6.1, -0.0, 11.52], [4.07, -0.0, 12.96], [6.1, 2.03, 12.96], [6.1, -0.0, 14.4], [4.07, 2.03, 14.4], [6.1, 2.03, 15.84], [4.07, -0.0, 15.84], [4.07, 2.03, 17.28], [6.1, -0.0, 17.28], [4.07, 4.07, 7.21], [6.1, 6.1, 7.21], [6.1, 4.07, 8.64], [4.07, 6.1, 8.64], [6.1, 6.1, 10.08], [4.07, 4.07, 10.08], [4.07, 6.1, 11.52], [6.1, 4.07, 11.52], [4.07, 4.07, 12.96], [6.1, 6.1, 12.96], [6.1, 4.07, 14.4], [4.07, 6.1, 14.4], [6.1, 6.1, 15.84], [4.07, 4.07, 15.84], [4.07, 6.1, 17.28], [6.1, 4.07, 17.28], [4.48, 5.29, 33.11], [6.92, 4.48, 32.21], [6.1, 6.11, 30.07], [5.29, 3.66, 30.07], [4.48, 5.29, 27.93], [6.92, 4.48, 27.08], [4.47, 5.29, 25.12], [6.92, 4.48, 24.28], [6.1, 6.1, 22.15], [5.3, 3.64, 22.12], [4.5, 5.21, 20.02], [7.0, 4.66, 19.16], [6.1, 2.04, 33.11], [0.41, 1.22, 32.21], [7.73, 2.85, 30.07], [6.92, 0.41, 30.07], [6.1, 2.03, 27.93], [0.41, 1.22, 27.08], [6.1, 2.04, 25.12], [0.41, 1.22, 24.28], [7.71, 2.84, 22.12], [6.9, 0.43, 22.12], [6.1, 2.04, 19.88], [0.58, 1.14, 19.17], [1.22, 3.67, 33.11], [3.66, 2.85, 32.21], [2.85, 4.48, 30.07], [2.03, 2.03, 30.07], [1.22, 3.66, 27.93], [3.66, 2.85, 27.08], [1.22, 3.66, 25.12], [3.66, 2.85, 24.28], [2.82, 4.48, 22.13], [2.03, 2.04, 22.15], [1.14, 3.64, 20.02], [3.48, 2.93, 19.16], [2.85, 0.41, 33.11], [5.29, 7.74, 32.21], [4.47, 1.22, 30.07], [3.66, 6.92, 30.07], [2.85, 0.41, 27.93], [5.29, 7.73, 27.08], [2.85, 0.41, 25.12], [5.29, 7.73, 24.28], [4.49, 1.23, 22.12], [3.66, 6.9, 22.13], [2.92, 0.44, 20.02], [5.21, 7.56, 19.16], [7.73, 6.92, 33.11], [2.04, 6.11, 32.21], [1.22, 7.73, 30.07], [0.41, 5.29, 30.07], [7.73, 6.92, 27.93], [2.03, 6.1, 27.08], [7.73, 6.92, 25.12], [2.03, 6.11, 24.28], [1.24, 7.73, 22.13], [0.41, 5.32, 22.13], [7.7, 7.0, 20.02], [2.04, 6.11, 18.57]], "relaxed_positions_A": [[0.0, 0.0, 7.21], [2.03, 2.03, 7.21], [2.03, 0.0, 8.64], [0.0, 2.03, 8.64], [2.03, 2.03, 10.08], [0.0, 0.0, 10.08], [0.0, 2.03, 11.52], [2.03, 0.0, 11.52], [-0.0, -0.0, 13.01], [2.03, 2.03, 13.01], [2.03, -0.03, 14.47], [-0.03, 2.03, 14.47], [2.04, 2.03, 15.82], [0.0, -0.01, 15.91], [0.17, 2.1, 17.44], [1.97, 0.16, 17.52], [0.0, 4.07, 7.21], [2.03, 6.1, 7.21], [2.03, 4.07, 8.64], [0.0, 6.1, 8.64], [2.03, 6.1, 10.08], [0.0, 4.07, 10.08], [0.0, 6.1, 11.52], [2.03, 4.07, 11.52], [0.0, 4.07, 13.01], [2.03, 6.1, 12.98], [2.04, 4.1, 14.47], [0.03, 6.1, 14.47], [2.03, 6.1, 15.99], [0.01, 4.07, 15.91], [-0.16, 6.04, 17.52], [2.1, 3.91, 17.52], [4.07, 0.0, 7.21], [6.1, 2.03, 7.21], [6.1, 0.0, 8.64], [4.07, 2.03, 8.64], [6.1, 2.03, 10.08], [4.07, 0.0, 10.08], [4.07, 2.03, 11.52], [6.1, 0.0, 11.52], [4.07, 0.0, 13.01], [6.1, 2.03, 12.97], [6.1, 0.03, 14.47], [4.1, 2.04, 14.47], [6.1, 2.03, 15.99], [4.06, -0.0, 15.91], [3.9, 1.97, 17.44], [6.17, -0.17, 17.44], [4.07, 4.07, 7.21], [6.1, 6.1, 7.21], [6.1, 4.07, 8.64], [4.07, 6.1, 8.64], [6.1, 6.1, 10.08], [4.07, 4.07, 10.08], [4.07, 6.1, 11.52], [6.1, 4.07, 11.52], [4.07, 4.07, 13.01], [6.1, 6.1, 13.01], [6.1, 4.04, 14.47], [4.04, 6.11, 14.47], [6.1, 6.1, 15.82], [4.07, 4.08, 15.91], [4.23, 6.16, 17.52], [6.04, 4.24, 17.44], [4.48, 5.29, 33.48], [6.92, 4.48, 32.58], [6.1, 6.1, 30.43], [5.29, 3.66, 30.43], [4.47, 5.29, 28.29], [6.92, 4.48, 27.44], [4.47, 5.29, 25.49], [6.92, 4.48, 24.64], [6.1, 6.11, 22.49], [5.3, 3.65, 22.48], [4.5, 5.27, 20.34], [6.94, 4.53, 19.46], [6.1, 2.04, 33.48], [0.41, 1.22, 32.58], [7.73, 2.85, 30.43], [6.92, 0.41, 30.43], [6.1, 2.03, 28.29], [0.41, 1.22, 27.44], [6.1, 2.04, 25.49], [0.41, 1.22, 24.64], [7.72, 2.84, 22.48], [6.91, 0.42, 22.48], [6.1, 2.04, 20.32], [0.46, 1.2, 19.46], [1.22, 3.66, 33.48], [3.66, 2.85, 32.58], [2.85, 4.48, 30.43], [2.03, 2.03, 30.43], [1.22, 3.66, 28.29], [3.66, 2.85, 27.44], [1.22, 3.66, 25.49], [3.66, 2.85, 24.64], [2.84, 4.49, 22.46], [2.03, 2.04, 22.49], [1.2, 3.64, 20.34], [3.61, 2.87, 19.46], [2.85, 0.41, 33.48], [5.29, 7.73, 32.58], [4.47, 1.22, 30.43], [3.66, 6.92, 30.43], [2.85, 0.41, 28.29], [5.29, 7.73, 27.44], [2.85, 0.41, 25.49], [5.29, 7.73, 24.64], [4.49, 1.23, 22.48], [3.65, 6.91, 22.46], [2.87, 0.43, 20.34], [5.27, 7.68, 19.46], [7.73, 6.92, 33.48], [2.04, 6.11, 32.58], [1.22, 7.73, 30.43], [0.41, 5.29, 30.43], [7.73, 6.92, 28.29], [2.03, 6.1, 27.44], [7.73, 6.92, 25.49], [2.03, 6.11, 24.64], [1.23, 7.72, 22.46], [0.42, 5.3, 22.46], [7.71, 6.94, 20.34], [2.03, 6.11, 19.02]], "largest_force_eV_per_A": 0.054}, "notes_on_the_results": {"warnings": ["ZrSiS has few states at its Fermi level, which its faces, strain or doping can therefore move, and it's calculated without spin–orbit coupling."]}, "run_times": ["structure search with the learned potential PET-MAD and D3 (124 atoms): 148 s on 16 vCPUs (AMD EPYC).", "r²SCAN+rVV10 relaxation of a slab in our DFT code, 5 runs (60 to 124 atoms): 35 to 922 s each on 16 vCPUs (AMD EPYC, Intel Xeon).", "r²SCAN+rVV10 single point of a slab in our DFT code, 2 runs (124 atoms): 185 to 666 s each on 60 vCPUs (AMD EPYC, Intel Xeon).", "r²SCAN+rVV10 single point of a slab in our DFT code, 3 runs (60 to 64 atoms): 58 to 128 s each on 16 vCPUs (AMD EPYC)."]}